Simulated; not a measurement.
{"formula": "Bi4Sb3Te", "space_group": "Pm", "property": "surface energy and work function", "of": {"face": "(0 0 1)", "terminations": ["SbTe, with Bi at 1.78 Å beneath it as cut", "Bi, with Bi at 0.13 Å and 2 Sb at 1.87 Å beneath it as cut"]}, "method": {"name": "r²SCAN+rVV10 on a slab", "program": "dft", "known_error": "In our r²SCAN tests, work functions were 0.2 eV too low on average and up to 0.7 (37 faces of 16 crystals), and five elements' mean surface energies within 21% of measurement; compounds' are untested."}, "notes": ["The surface stress is rough: in our test on one face of a metal, it went from 0.8 to 1.9 N/m with the mesh and the thickness.", "The cut breaks 8.7 Bi–Sb (3.01 to 3.37 Å) and 8.7 Bi–Te (3.13 to 3.33 Å) bonds per nm², for the two new faces together.", "The slab's two sides differ, so its energy and stress are their means, and any pair of numbers is in the order of the terminations.", "The slab is bare and stoichiometric. A learned potential (PET-OMat) chose its cut and starting positions, from which r²SCAN+rVV10 relaxed it, with its middle held. A reconstruction may have been missed, and no other thickness was tried.", "The values leave out spin–orbit coupling."], "caution": "Some of these results are doubtful; see the notes after them.", "values": {"mean_surface_energy_J_per_m2": 0.46, "work_function_eV": [4.89, 3.91], "mean_tensile_surface_stress_averaged_over_directions_N_per_m": 0.8, "outer_atoms_move_out_from_slab_middle_A": [{"Te": -0.04, "Sb": 0.0}, {"Bi": -0.28}]}, "structure": {"cell": {"a": 7.84, "b": 4.398, "c": 7.951, "beta": 108.22}, "sites": [["Bi", "1a", 0, 0, 0], ["Bi", "1a", 0.486, 0, 0.4861], ["Bi", "1b", 0.0053, 0.5, 0.5115], ["Bi", "1b", 0.4986, 0.5, 0.0177], ["Sb", "1a", 0.2166, 0, 0.7473], ["Sb", "1a", 0.7163, 0, 0.2472], ["Sb", "1b", 0.2201, 0.5, 0.2475], ["Te", "1b", 0.7153, 0.5, 0.747]], "relaxed_in": "r²SCAN+rVV10", "starting_structure": "a calculated one from the Alexandria database", "slab": {"atoms": 16, "thickness_A": 15.1, "surface_cell": {"a": 4.4, "b": 7.84, "gamma": 90.0}}}, "ground_state": {"method": "r²SCAN+rVV10", "program": "dft", "energy_above_hull_meV_per_atom": 53, "magnetic_order": "none"}, "notes_on_the_results": {"notes": ["Relaxing moves Bi atoms by up to 1.2 Å, so the values are of a face that has rearranged, and may no longer end as it was cut.", "Another cut of this face gives 0.52 J/m², as the mean of its two sides.", "Another cut of this face gives 0.54 J/m², as the mean of its two sides."]}, "run_times": {"this_property": ["The learned potential PET-OMat, first guess at the structure, which DFT may not use (8 atoms): 14 s on 4 vCPUs (AMD EPYC).", "The learned potential PET-OMat, screening and relaxations of candidate slabs, 3 runs (at most 112 atoms): from 48 s (1 face) to 2.7 min (13 faces) on 16 vCPUs (AMD EPYC), summing to 4.4 min.", "r²SCAN+rVV10 relaxation in a fixed cell, 7 runs (cell with vacuum): from 32 s (16 atoms, 45 k-points, 6 steps) to 91 s (24 atoms, 36 k-points, 6 steps) on 16 vCPUs (AMD EPYC), summing to 6.9 min.", "r²SCAN+rVV10 single point, 11 runs: from 26 s (16 atoms, 91 k-points, cell with vacuum) to 66 s (32 atoms, 49 k-points, cell with vacuum) on 16 vCPUs, summing to 7.5 min.", "Together these used 5.0 vCPU-hours.", "These runs were for 7 cuts of its faces together."]}}